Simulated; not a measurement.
{"material": "amorphous Fe₆₄B₂₂Si₁₄", "nominal_atomic_percent": {"B": 22.0, "Fe": 64.0, "Si": 14.0}, "how_its_cells_were_made": "The learned potential PET-OMat-S 1.0 cooled 4 melts of about 100 atoms (starting temperature 2500 to 2600 K) at 68 to 71 K/ps, with its pressure corrected to DFT's, to 45% of their starting temperature, and then to 300 K in a few ps. VASP, in r²SCAN at one k-point, with collinear spin from a ferromagnetic start, then relaxed each glass's atoms and volume at 0 K. So fast a quench leaves more disorder than a real glass has, and the composition may really crystallise or unmix.", "cell": "Number 1 of 4. One cell's values scatter about the glass's.", "atoms_in_the_cell": {"B": 22, "Fe": 64, "Si": 14}, "structure": {"method": "A learned potential's quench, relaxed in r²SCAN by VASP.", "cubic_cell_side_angstrom": 10.121, "positions_angstrom": {"B": [[2.54, 1.94, 4.27], [6.06, 8.47, 4.5], [9.3, 9.92, 7.82], [0.36, 0.92, 8.12], [5.26, 5.77, 6.01], [2.96, 5.65, 7.89], [7.05, 2.0, 9.4], [6.56, 7.15, 8.64], [3.17, 1.62, 8.27], [4.11, 0.14, 7.63], [3.96, 8.52, 7.21], [9.87, 4.48, 6.01], [1.63, 1.76, 7.42], [3.21, 9.55, 6.0], [2.17, 3.49, 1.05], [8.12, 7.08, 7.65], [5.49, 1.99, 0.12], [9.45, 6.51, 1.23], [0.62, 8.59, 2.95], [6.7, 4.72, 1.06], [4.23, 4.77, 8.82], [9.6, 2.92, 5.32]], "Fe": [[2.05, 9.86, 4.18], [0.2, 6.47, 9.54], [5.39, 8.85, 8.72], [1.52, 1.68, 9.76], [6.12, 2.08, 5.72], [8.98, 1.12, 9.63], [6.64, 6.23, 4.67], [2.37, 7.19, 3.64], [0.58, 0.18, 1.8], [0.1, 2.71, 1.5], [1.3, 7.62, 1.24], [4.65, 3.85, 1.75], [7.11, 2.58, 1.35], [6.7, 0.19, 0.22], [2.23, 7.63, 6.37], [4.79, 0.89, 1.76], [4.91, 3.88, 7.06], [4.2, 3.24, 4.59], [4.06, 0.5, 9.71], [0.1, 7.84, 7.54], [6.56, 9.46, 2.6], [7.17, 0.34, 7.72], [4.4, 8.53, 0.84], [9.89, 6.67, 3.21], [8.72, 1.36, 6.2], [7.67, 4.05, 5.55], [8.88, 6.37, 5.81], [1.08, 5.49, 7.38], [1.59, 3.29, 5.65], [6.45, 7.73, 6.56], [8.03, 7.99, 4.05], [8.14, 8.61, 8.98], [2.51, 3.58, 7.9], [8.54, 8.93, 6.22], [9.72, 4.35, 3.88], [7.54, 6.46, 2.17], [8.92, 8.53, 1.37], [9.98, 2.95, 7.54], [2.65, 7.61, 9.08], [5.22, 6.12, 0.02], [3.7, 2.95, 9.84], [4.32, 7.63, 5.19], [7.89, 6.07, 9.91], [8.23, 2.28, 3.78], [5.98, 3.87, 9.46], [0.55, 1.89, 3.8], [2.19, 9.8, 8.08], [3.27, 1.49, 6.2], [4.61, 6.63, 7.71], [5.38, 9.84, 6.13], [6.63, 4.39, 3.2], [9.42, 10.02, 3.91], [3.23, 5.29, 5.81], [5.33, 1.71, 8.12], [2.59, 5.25, 9.91], [6.78, 5.37, 7.53], [4.28, 0.76, 4.17], [8.43, 3.7, 9.67], [2.26, 3.99, 3.29], [2.6, 1.75, 2.14], [0.78, 0.08, 6.16], [0.38, 9.23, 9.56], [0.95, 5.17, 1.64], [5.4, 7.26, 2.76]], "Si": [[0.32, 8.14, 5.01], [0.68, 3.95, 9.55], [3.87, 9.01, 2.96], [8.49, 0.81, 1.88], [8.65, 4.41, 1.84], [7.2, 0.19, 4.77], [5.93, 2.15, 3.33], [7.39, 2.92, 7.61], [1.14, 5.7, 4.97], [9.04, 5.15, 7.91], [6.63, 8.01, 0.61], [2.39, 9.68, 0.65], [4.4, 5.46, 3.82], [3.35, 6.38, 1.62]]}}, "density": {"method": "The volume that VASP's r²SCAN gave after the learned potential's quench.", "known_error": "Against 31 measured amorphous metals it was 3% high on average, and its root-mean-square error in a change was 9%.", "g_per_cm3": 6.73}}